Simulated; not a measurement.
{"formula": "PdO2", "space_group": "P4_2/mnm", "property": "a calculation that gave no result", "of": {"calculation": "magnetocrystalline anisotropy", "settings": {"functional": "r2SCAN", "self-consistent": false}}, "method": {"name": "magnetocrystalline anisotropy, for the crystal as relaxed in r²SCAN", "program": "dft"}, "notes": ["The remaining notes are on the crystal's structure and ground state.", "A real form can lie above another if it is made at high pressure or temperature. DFT can also misrank two forms, as r²SCAN puts rutile above anatase, and hcp Co above bcc.", "Without a U, r²SCAN can turn an insulating oxide or halide with moments into a metal.", "r²SCAN can give a metal moments that are too large, or that the real one lacks, and can choose the wrong order."], "caution": "The crystal's structure or ground state is in some doubt; see the notes after the results.", "structure": {"cell": {"a": 4.523, "c": 3.137}, "sites": [["Pd", "2a", 0, 0, 0], ["O", "4f", 0.3081, 0.3081, 0]], "relaxed_in": "r²SCAN", "starting_structure": "a calculated one from the Materials Project"}, "ground_state": {"method": "r²SCAN", "program": "dft", "energy_above_hull_meV_per_atom": 47, "magnetic_order": "ferromagnetic", "kind_of_order_is_decided_in_this_method": false}, "notes_on_the_results": {"notes": ["The anisotropy is not settled, since its moments vanish in this functional.", "The remaining notes are on the crystal's structure and ground state.", "The crystal lies 47 meV per atom above another structure of this formula, one built by analogy with a form of PtO₂, in space group Pnnm.", "The magnetic order is undecided, since the lowest states are too close to rank with confidence."]}, "run_times": {"this_calculation": ["r²SCAN single point with force-theorem magnetic anisotropy, stopped by an error, 3 runs (6 atoms, 686 k-points, spin-polarised): 14 to 20 s each on 16 vCPUs, summing to 54 s."]}}